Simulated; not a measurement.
{"formula": "ScAu", "space_group": "P2_1/m", "property": "Mössbauer parameters", "of": {"nucleus": "197Au"}, "method": {"name": "r²SCAN", "program": "dft", "known_error": "Those of linear gold(I) were 11 to 38% too small, and those of square-planar gold(III) up to 1.9 mm/s off, most of all where the measured one is near zero."}, "notes": ["Spin–orbit coupling is left out, which can move the gradients at and beside Au. In our tests it moved some heavy elements' by next to nothing, and Bi's in Bi₂Se₃ by over half.", "The line was fitted to shifts from −1.47 to +2.45 mm/s, so one outside that range may be further off."], "values": {"sites": {"Au": {"isomer_shift_mm_per_s": null, "quadrupole_splitting_mm_per_s": 2.6, "Vzz_1e21_V_per_m2": 24.5, "asymmetry": 0.02, "Vzz_axis": "at 86° to its shortest bond (to Sc)"}}}, "structure": {"cell": {"a": 3.39, "b": 4.503, "c": 5.355, "beta": 103.16}, "sites": [["Sc", "2e", 0.1158, 0.25, 0.2819], ["Au", "2e", 0.4219, 0.25, 0.8205]], "relaxed_in": "r²SCAN", "starting_structure": "a calculated one from the Alexandria database"}, "ground_state": {"method": "r²SCAN", "program": "dft", "energy_above_hull_meV_per_atom": 0, "magnetic_order": "none"}, "notes_on_the_results": {"notes": ["The parameters are for atoms at rest. Velocities are for the γ ray of 77.3 keV. The splitting has the sign of eQVzz, for the ground level's tabulated quadrupole moment Q of +547 mb (Stone, IAEA, INDC(NDS)-0833, 2021).", "At Au the isomer shift comes out as +6.27 mm/s.", "By Löwdin's projections in the DFT code, Au's d orbitals hold 9.58 electrons, and dxy + dx²−y² − (dxz + dyz)/2 − dz² is −0.03, with z along the axis of Vzz. These counts move charge from anions to cations, so they compare only between sites with like neighbours, and to about 0.03 electron. A positive imbalance makes Vzz more positive, but uneven p orbitals, which aren't counted, often outweigh it.", "The isomer shift is against a source in Pt, from the density at the nucleus by a straight line that is fitted to the measured shifts of 12 sites. It misses those by nearly a fifth of their range, so the shift isn't given as a value."]}, "run_times": {"this_property": ["r²SCAN single point with electric field gradients (4 atoms, 12,672 k-points): 88 s on 16 vCPUs (Intel Xeon).", "r²SCAN single point with electric field gradients on a coarser k-mesh as a check (4 atoms, 4,680 k-points): 2.7 min on 4 vCPUs (Intel Xeon).", "r²SCAN single point (4 atoms, 2,700 k-points): 15 s on 16 vCPUs (AMD EPYC).", "Together these used 38 vCPU-minutes."]}}